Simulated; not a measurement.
{"formula": "SrCd2As2", "space_group": "P-3m1", "property": "relaxed structure and formation energy", "method": {"name": "r²SCAN+rVV10", "program": "dft", "known_error": "On compounds with a large volume per atom in our tests, it missed measured formation enthalpies by 0.06 eV per atom and volumes by 1.7% on average. Its competing phases and elements may have used any of our builds. Put on one zero, their energies agreed within 0.13 meV per atom in nine of ten, but about one magnetic run in fifty ended in another state."}, "notes": ["A learned potential took the relaxation's first steps, and DFT finished it. No distortion of lower symmetry was looked for, except any that an order of spins or orbitals brings, so the crystal may be unstable against one.", "The hull is built from a list of measured and predicted phases of these elements, in the same method. Most of those were relaxed by a learned potential and then loosely by DFT, which in a few left the potential's cell as it was.", "Our list of phases has no other structure of this formula, so none was compared."], "caution": "Some of these results are doubtful; see the notes after them.", "values": {"formation_energy_eV_per_atom": -0.783, "energy_above_hull_meV_per_atom": 0, "cohesive_energy_eV_per_atom": 2.93, "band_gap_eV": 0.69, "gap_is_direct": true, "least_direct_gap_eV": 0.69, "density_g_per_cm3": 6.04, "volume_Å3_per_atom": 25.43, "magnetic_order": "none", "dimensions_of_bonding": 3, "is_polar": false, "nearest_neighbours_Å": {"Cd–As": 2.72, "Sr–As": 3.17}, "neighbours": {"Sr": "6 As at 3.17 Å [SrAs₆ octahedron]", "Cd": "4 As (3 at 2.72 and 1 at 2.82 Å) and 3 Cd at 3.23 Å [CdAs₄ tetrahedron]", "As": "4 Cd (3 at 2.72 and 1 at 2.82 Å) and 3 Sr at 3.17 Å"}, "shortest_distances_of_other_pairs_Å": {"Sr–Cd": 3.75}, "lowest_mixture_of_other_formulas": [{"formula": "Sr2Cd2As3", "space_group": "C2/m", "share_of_atoms": 0.7, "formation_energy_eV_per_atom": -0.932, "structure_is_by_analogy": true}, {"formula": "Cd3As2", "space_group": "I4_1/acd", "share_of_atoms": 0.25, "formation_energy_eV_per_atom": -0.152, "structure_is_from": "the Materials Project"}, {"formula": "Cd", "share_of_atoms": 0.05}], "energy_above_that_mixture_meV_per_atom": -92}, "structure": {"cell": {"a": 4.454, "c": 7.401}, "sites": [["Sr", "1a", 0, 0, 0], ["Cd", "2d", "1/3", "2/3", 0.3682], ["As", "2d", "1/3", "2/3", 0.7499]], "relaxed_in": "r²SCAN+rVV10", "before_relaxation": {"source": "a calculated one from the Materials Project", "space_group": "P-3m1", "cell": {"a": 4.483, "c": 7.456}, "sites": [["Sr", "1a", 0, 0, 0], ["Cd", "2d", "1/3", "2/3", 0.3682], ["As", "2d", "1/3", "2/3", 0.7491]]}}, "notes_on_the_results": {"notes": ["With a gap as narrow as this crystal's, r²SCAN+rVV10 can put the wrong valley lowest, as it does in Ge.", "Through its 6 As, Sr shares edges with 6 Sr and 6 Cd, and corners with 12 Cd. Through its 4 As, Cd shares edges with 3 Sr and 3 Cd, and corners with 6 Sr and 6 Cd (Cd–As–Cd 110°).", "The formation energy is relative to fcc Sr (ferromagnetic in r²SCAN+rVV10, unlike the real metal; the moments lower that metal by about 8 meV per Sr atom), hcp Cd and grey As.", "The relaxed crystal is itself among the listed phases, one from the Materials Project, and the Materials Project or the COD lists a sample in its space group.", "No moments survive from a start with parallel spins.", "The band gap is direct, at Γ.", "At its size, the gap in r²SCAN+rVV10 is typically 20 to 40% too narrow, by our tests, and can be under half the real one."]}, "run_times": {"relaxation_and_ground_state": ["r²SCAN+rVV10 single point, 3 runs (5 atoms): from 6 s (75 k-points, spin-polarised) to 12 s (576 k-points) on 4 vCPUs, summing to 27 s.", "r²SCAN+rVV10 relaxation (5 atoms, 196 k-points, 5 steps): 8 s on 4 vCPUs (AMD EPYC).", "r²SCAN+rVV10 single point with band energies, 2 runs (5 atoms, 240 k-points): 7 s (bands at 139 k-points) and 11 s (bands at 3 k-points) on 4 vCPUs.", "Together these used 3.5 vCPU-minutes."]}}